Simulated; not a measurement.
{"formula": "NaBS2O8", "space_group": "P2/c", "property": "point defect", "of": {"defect": "Si on B's site"}, "method": {"name": "HSE06 supercell at one k-point, with the atoms held where r²SCAN left them after a search in PBEsol, and corrected for its size", "program": "VASP 6.6.1, with our DFT code for the band gap and the permittivities, and pydefect 0.10.1 for the correction"}, "notes": ["Charges from +1 to −1 were calculated, in a supercell of 96 atoms whose images lie 11.0 Å apart. There, at one mean-value k-point, away from Γ, VASP relaxed twelve defect structures with PBEsol, and then, with r²SCAN, the best at each charge that the defect held. A relaxation stops, often at its first step in the second functional, once it is predicted to gain under 4 meV more in the first or 8 meV in the second, and that gain is counted. One that runs out of steps may have up to 50 meV left. The size correction (after Kumagai and Oba) uses a static permittivity of 3.4 to 5.9 by axis.", "Only the nearest neighbours are listed, so longer bonds may be left out.", "The remaining notes are on the crystal's structure and ground state.", "The gap in r²SCAN is typically 20 to 30% too narrow, by our tests."], "caution": "Some of these results are doubtful; see the notes after them.", "values": {"host_band_gap_eV": 8.24, "stable_charges": [1, -1], "transition_levels": [{"charges": "+1/-1", "above_valence_band_eV": 4.73, "below_conduction_band_eV": 3.51}]}, "structure": {"cell": {"a": 5.513, "b": 7.535, "c": 7.77, "beta": 108.78}, "sites": [["Na", "2e", 0, 0.066, 0.25], ["B", "2f", 0.5, 0.5457, 0.25], ["S", "4g", 0.3685, 0.2746, 0.0051], ["O", "4g", 0.1628, 0.1535, 0.9927], ["O", "4g", 0.3224, 0.4422, 0.1038], ["O", "4g", 0.3257, 0.3406, 0.8111], ["O", "4g", 0.3747, 0.2121, 0.4131]], "relaxed_in": "r²SCAN", "starting_structure": "a calculated one from the Materials Project"}, "ground_state": {"method": "r²SCAN", "program": "our DFT code", "energy_above_hull_meV_per_atom": 0, "magnetic_order": "none"}, "notes_on_the_results": {"notes": ["VASP then ran HSE06 on three of the defect's structures and on the perfect cell, with the atoms held. Those are the states that were stable in r²SCAN or might become so, and the hybrid hasn't tested any other charge. The valence-band top is the perfect cell's highest level, moved by r²SCAN's step from its k-point to the true top, and the gap of 8.2 eV is HSE06's by our DFT code.", "As the Fermi level rises through the gap, the defect's charge goes from +1 to −1. (+1/−1) lies 4.73 eV above the valence-band top and 3.51 eV below the conduction-band bottom. It takes more than one electron at once (negative U), and there the charge 0 lies 0.59 eV higher.", "Counting from the valence-band top, the study from r²SCAN's energies, in the same gap, has (+1/−1) at 4.59 eV.", "At a charge of +1, it has 4 O at 1.62 Å, where B had 4 O at 1.47 Å. At a charge of −1, it has 4 O at 1.51 to 1.69 Å, where B had 4 O at 1.47 Å, and lies 0.6 Å off the site, and 3 O atoms have moved 0.9 to 1.1 Å off their sites.", "HSE06 often makes so wide a gap too narrow, by a few tenths of an eV or, in the widest, by over 2 eV, so levels may lie further from one edge or both than is given, and one just inside the true gap may be missed."], "on_the_method": {"known_error": "Twenty donors' levels were 0.13 eV from measured ones on average, but the eight deeper than 0.1 eV were 0.3 off and the worst 1.2."}}, "run_times": {"this_property": ["Our DFT code, r²SCAN single point (24 atoms, 36 k-points): 21 s on 4 vCPUs (Intel Xeon).", "Our DFT code, HSE06 single point (24 atoms, 20 k-points): 26 s on 16 vCPUs (AMD EPYC).", "Our DFT code, r²SCAN single point with band energies (24 atoms, 72 k-points, bands at 4 k-points): 4 s on 16 vCPUs (AMD EPYC).", "Our DFT code, r²SCAN DFPT Γ-point phonons, permittivity and Born charges with their ground state (24 atoms, 36 k-points, further k-points of its own for the field's response): 44 s on 16 vCPUs (AMD EPYC).", "pydefect, finite-size charge corrections, 13 runs: 2 to 4 s each on 4 vCPUs, summing to 34 s.", "Its runs, timed or not, include those on the perfect crystal, and the semilocal search for the defect's structures."]}}